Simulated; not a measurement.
{"formula": "La2AuIn2", "space_group": "C2/m", "property": "Bader charges", "method": {"name": "r²SCAN, with Bader's analysis of the density", "program": "our DFT code", "known_error": "In our tests on over 100 crystals, our DFT code's and VASP's mean charges of an element differed by 0.01 e in the median, and by about 0.3 e at most, in perchlorates, where our DFT code's match a calculation with all the electrons."}, "notes": ["Sites are numbered by element in the order of the structure's list, and are given only where an element's atoms differ by 0.05 e or more.", "A Bader charge is not an oxidation state: in a salt it's usually smaller, and in an alloy it also counts how the atoms share the space.", "Our own script averages the atoms' charges, and gives any maximum of the density on a bond between two like atoms of a non-metal or metalloid to those atoms.", "Electrons between the atoms, as in an electride, count as an atom's unless the density has a maximum there.", "The values leave out spin–orbit coupling."], "values": {"mean_charges_e": {"La": 1.42, "Au": -1.41, "In": -0.72}, "charges_of_unlike_sites_e": {"La1": 1.45, "La2": 1.39, "In1": -0.28, "In2": -1.16}, "mean_basin_volumes_Å3": {"La": 25.6, "Au": 30.2, "In": 30.9}}, "structure": {"cell": {"a": 11.443, "b": 4.795, "c": 11.732, "beta": 117.19}, "sites": [["La", "4i", 0.0175, 0, 0.3322], ["La", "4i", 0.1853, 0, 0.1178], ["Au", "4i", 0.2748, 0, 0.6651], ["In", "4i", 0.355, 0, 0.4448], ["In", "4i", 0.4722, 0, 0.1118]], "relaxed_in": "r²SCAN", "starting_structure": "a calculated one from the Alexandria database"}, "ground_state": {"method": "r²SCAN", "program": "our DFT code", "energy_above_hull_meV_per_atom": 49, "magnetic_order": "none"}, "run_times": {"this_property": ["Our DFT code, r²SCAN single point with Bader charges (10 atoms, 384 k-points): 15 s on 16 vCPUs (AMD EPYC)."]}}